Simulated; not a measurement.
{"material": "amorphous Sb₃₈Ge₂₅Te₃₇", "nominal_atomic_percent": {"Ge": 25.0, "Sb": 38.0, "Te": 37.0}, "how_its_cells_were_made": "A learned potential (a NEP) cooled 6 melts of about 100 atoms (starting temperature 1200 K) at 0.7 K/ps, under 0.3 GPa, and another, PET-MAD, annealed them. VASP, in r²SCAN+rVV10 without spin, then relaxed each glass's atoms and volume at 0 K. The melts were cooled under a load, which was chosen to bring six trial glasses near their measured densities. So fast a quench leaves more disorder than a real glass has, and the composition may really crystallise or unmix.", "cell": "Number 4 of 6. One cell's values scatter about the glass's.", "atoms_in_the_cell": {"Ge": 25, "Sb": 38, "Te": 37}, "structure": {"method": "A learned potential's quench, last relaxed in r²SCAN+rVV10 by our DFT code.", "cubic_cell_side_angstrom": 14.663, "positions_angstrom": {"Ge": [[11.26, 3.29, 13.18], [3.77, 1.13, 9.49], [11.8, 5.3, 1.77], [6.11, 11.83, 7.19], [5.75, 12.69, 11.66], [13.93, 1.28, 12.4], [5.29, 8.97, 1.14], [1.94, 14.17, 9.47], [12.71, 3.01, 2.09], [3.7, 11.26, 7.26], [11.73, 5.8, 6.42], [12.41, 9.19, 8.44], [13.54, 6.01, 10.51], [8.73, 14.31, 5.29], [3.4, 3.89, 6.85], [2.42, 3.03, 10.29], [0.18, 10.7, 9.15], [11.17, 1.64, 0.56], [6.89, 14.2, 7.11], [3.9, 11.16, 11.07], [1.87, 9.29, 2.57], [2.42, 11.81, 9.26], [9.24, 2.86, 7.42], [2.48, 3.03, 12.75], [9.96, 7.97, 13.91]], "Sb": [[5.73, 2.92, 0.07], [5.03, 8.92, 10.14], [8.46, 14.55, 9.26], [10.29, 0.52, 2.99], [1.66, 7.22, 0.9], [14.66, 3.68, 13.49], [12.2, 2.31, 4.66], [7.35, 10.05, 8.78], [5.35, 1.95, 7.49], [9.25, 12.69, 1.7], [6.96, 3.24, 9.54], [9.43, 6.63, 9.42], [8.11, 6.78, 3.54], [2.84, 5.34, 9.12], [2.21, 12.11, 5.21], [13.06, 10.02, 5.12], [0.91, 0.32, 1.45], [7.7, 1.52, 2.14], [12.85, 12.01, 2.87], [8.23, 11.94, 10.8], [14.26, 0.18, 8.4], [3.63, 8.38, 13.8], [0.1, 9.64, 12.32], [13.34, 12.72, 10.3], [14.21, 4.34, 6.3], [13.87, 8.77, 0.31], [7.98, 5.98, 13.98], [4.23, 3.13, 2.6], [3.77, 0.92, 13.77], [2.54, 10.97, 13.39], [5.39, 5.53, 10.49], [7.37, 10.47, 0.35], [7.01, 10.92, 4.79], [0.58, 5.88, 4.02], [3.66, 14.6, 5.47], [5.51, 0.72, 11.47], [10.94, 12.99, 12.65], [0.65, 3.2, 1.6]], "Te": [[1.17, 7.15, 11.6], [11.22, 10.82, 14.41], [3.62, 0.23, 2.65], [12.4, 6.34, 14.09], [5.74, 6.57, 2.02], [8.79, 14.33, 14.08], [5.42, 12.6, 14.26], [14.51, 2.67, 9.84], [6.78, 8.29, 5.64], [11.23, 11.65, 8.71], [6.8, 13.62, 2.99], [10.6, 0.44, 7.38], [1.57, 2.11, 6.05], [3.57, 8.7, 7.7], [9.67, 11.79, 5.35], [12.3, 7.06, 3.63], [4.17, 4.95, 13.31], [6.56, 3.04, 4.23], [11.09, 4.37, 8.8], [0.59, 11.4, 1.5], [9.45, 8.72, 1.9], [14.21, 6.78, 7.94], [14.38, 12.04, 6.74], [7.55, 9.24, 12.49], [7.03, 5.57, 7.85], [11.81, 8.13, 10.88], [9.94, 3.97, 4.99], [9.02, 4.26, 11.98], [12.91, 14.37, 14.54], [11.46, 1.36, 11.34], [3.44, 5.7, 4.95], [14.23, 14.36, 3.89], [1.21, 14.1, 12.04], [10.24, 8.06, 7.06], [4.15, 10.43, 3.0], [0.94, 8.63, 5.03], [9.26, 4.53, 1.42]]}}, "density": {"method": "The volume that VASP's r²SCAN+rVV10 gave after the learned potential's quench.", "known_error": "It was about 4% under the measured density in 32 chalcogenide glasses and films.", "g_per_cm3": 5.88}, "thermal_conductivity": {"method": "Calculated by the harmonic theory of Allen and Feldman, in r²SCAN+rVV10 without spin, by our plane-wave PAW DFT code. That relaxed the cell's atoms again at its volume, to 0.003 eV/Å, and found its force constants by perturbation theory, at 300 eV and Γ. They were interpolated to 4×4×4 wavevectors. The long-ranged forces of the Born charges are left out in this cell, where the filled and empty levels at that k-point, which may be a defect's, lie within 0.5 eV, and the levels there are smeared by 0.05 eV. A mode's diffusivity sums its couplings to the others by the heat flux, and we gave that sum's delta function a Gaussian's standard deviation of 0.3 meV, which is four spacings of the lower half of the modes. The modes have Bose–Einstein statistics, and the structure is frozen at every temperature. Anharmonicity, the long free paths of sound waves, any electrons' heat and a film's interfaces are left out.", "known_error": "It usually reads low, and it failed its check on changes. For about 35 chalcogenide glasses and films at room temperature, it gave a median of about 0.75 of the measured value, and 0.6 to 1.15 for eight in ten. Most bulk selenides read about 0.7, as did Ge₂Sb₂Te₅, the best-measured film, while one laboratory's films and two Te-rich glasses mostly read high. It followed the changes among bulk Ge–Ga–Se glasses, but among like tellurides it did worse than assuming none. Other temperatures are unchecked, and many such glasses soften or crystallise below 600 K.", "at_300_k_w_per_m_k": 0.16, "along_x_y_and_z_at_300_k_w_per_m_k": [0.16, 0.16, 0.161], "by_temperature_w_per_m_k": {"100 K": 0.15, "150 K": 0.156, "200 K": 0.159, "250 K": 0.16, "300 K": 0.16, "400 K": 0.161, "500 K": 0.161, "600 K": 0.161}}, "run_times": ["r²SCAN+rVV10 relaxation, perturbation theory and Allen–Feldman sums in our DFT code (100 atoms): 885 s on 16 vCPUs (AMD EPYC)."]}